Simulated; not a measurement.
{"formula": "NbW2MoS8", "space_group": "Pmm2", "property": "plasma frequency and Fermi velocity", "method": {"name": "r²SCAN+rVV10", "program": "The DFT code and BoltzTraP2 26.3.1", "known_error": "In our tests on 28 metals, its plasma frequencies missed the measured ones by 13% in the median and were mostly too high, most of all in the magnets Fe and FeSn, at 1.7 and 2.6 times the measured."}, "notes": ["BoltzTraP2 interpolated the bands from 429 irreducible k-points. The sums over the Fermi surface are at 300 K, without spin–orbit coupling. The plasma frequency is Drude's, unscreened. All electrons are taken to have one mean free path λ, which isn't calculated. Correlations that make electrons heavier are left out."], "structure": {"cell": {"a": 3.216, "b": 12.308, "c": 5.577}, "sites": [["Nb", "1a", 0, 0, 0], ["W", "1c", 0.5, 0, 0.4903], ["W", "1d", 0.5, 0.5, 0.1624], ["Mo", "1b", 0, 0.5, 0.6599], ["S", "2g", 0, 0.1253, 0.6564], ["S", "2g", 0, 0.3749, 0.9952], ["S", "2h", 0.5, 0.1286, 0.1663], ["S", "2h", 0.5, 0.3746, 0.4935]], "relaxed_in": "r²SCAN+rVV10", "starting_structure": "a calculated one, made by putting other elements into a structure from the Materials Project or the Crystallography Open Database and relaxing it with the learned potential PET-OMat"}, "values": {"plasma_frequency_eV": 1.65, "rms_fermi_velocity_1e5_m_per_s": 3.06, "resistivity_times_mean_free_path_1e-16_ohm_m2": 55.9, "lowest_plasma_frequency_eV": 0.83, "highest_plasma_frequency_eV": 2.21, "resistivity_times_mean_free_path_along_best_axis_1e-16_ohm_m2": 30.7, "resistivity_times_mean_free_path_along_worst_axis_1e-16_ohm_m2": 246}, "ground_state": {"method": "r²SCAN+rVV10", "program": "dft", "energy_above_hull_meV_per_atom": 10, "magnetic_order": "none"}, "notes_on_the_results": {"notes": ["The plasma frequency is 2.21 eV along c, 1.60 along a and 0.83 along b, with a root mean square of 1.65. On their own k-mesh, these sums have 0.20 states per eV and atom at the Fermi level.", "The resistivity times λ is 30.7 × 10⁻¹⁶ Ω m² along c, 58.7 along a and 246 along b, with a harmonic mean of 55.9.", "The remaining notes are on the crystal's structure and ground state.", "The ground state's Fermi level lies about 0.9 eV below a gap of about 0.3 eV, with 1 hole between them for every 12 atoms."]}, "run_times": {"this_property": ["r²SCAN+rVV10 single point with band energies, 5 runs (12 atoms, 216 k-points): from 12 s (bands at 72 k-points) to 34 s (bands at 320 k-points) on 16 vCPUs (AMD EPYC), summing to 2.0 min.", "BoltzTraP2, band interpolation and Boltzmann transport, 3 runs (12 atoms, 3 bands): from 2 s (72 irreducible k-points) to 3 s (429 irreducible k-points) on 4 vCPUs (AMD EPYC), summing to 8 s.", "Together these used 32 vCPU-minutes."]}}